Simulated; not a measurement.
{"formula": "La2TcO5", "space_group": "I4/m", "property": "electric field gradients and quadrupole couplings", "method": {"name": "r²SCAN", "program": "dft", "known_error": "In our tests on 74 crystals, 83 quadrupole couplings of various elements lay typically 10% from the measured ones, and within 25% four times in five, though small ones can be far off."}, "notes": ["The gradients are for atoms at rest. Vzz is the tensor's principal value of largest size. A coupling is the size of eQVzz/h, for the isotope's tabulated quadrupole moment Q (Stone, IAEA, INDC(NDS)-0833, 2021). A site's number counts its element's sites in the structure's order."], "structure": {"cell": {"a": 8.953, "c": 5.957}, "sites": [["La", "8h", 0.1033, 0.3156, 0], ["Tc", "4e", 0, 0, 0.3166], ["O", "4d", 0, 0.5, 0.25], ["O", "16i", 0.0948, 0.8139, 0.2466]], "relaxed_in": "r²SCAN", "starting_structure": "a guess, made by putting other elements into another crystal's structure, and relaxing or resizing it with learned potentials"}, "values": {"sites": {"La": {"Vzz_1e21_V_per_m2": -4.94, "asymmetry": 0.69, "Vzz_axis": "at right angles to c", "isotope": "139La", "quadrupole_coupling_size_MHz": 24.6, "highest_NQR_line_MHz": 5.0}, "Tc": {"Vzz_1e21_V_per_m2": 19.2, "asymmetry": 0.0, "isotope": "99Tc", "quadrupole_coupling_size_MHz": 59.9, "highest_NQR_line_MHz": 9.99}, "O1": {"Vzz_1e21_V_per_m2": -0.061, "asymmetry": 0.0, "isotope": "17O", "quadrupole_coupling_size_MHz": 0.038, "highest_NQR_line_MHz": 0.011}, "O2": {"Vzz_1e21_V_per_m2": 3.14, "asymmetry": 0.79, "isotope": "17O", "quadrupole_coupling_size_MHz": 1.94, "highest_NQR_line_MHz": 0.532}}}, "ground_state": {"method": "r²SCAN", "program": "dft", "energy_above_hull_meV_per_atom": 0, "magnetic_order": "none"}, "notes_on_the_results": {"notes": ["The remaining notes are on the crystal's structure and ground state.", "At its size, the gap in r²SCAN is typically 20 to 40% too narrow, by our tests, and can be under half the real one."]}, "run_times": {"this_property": ["r²SCAN single point with electric field gradients (16 atoms, 180 k-points): 21 s on 4 vCPUs (Intel Xeon)."]}}